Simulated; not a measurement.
{"formula": "HfNi4Al3", "space_group": "P4/mmm", "property": "plasma frequency and Fermi velocity", "method": {"name": "r²SCAN", "program": "The DFT code and BoltzTraP2 26.3.1", "known_error": "In our tests on 28 metals, its plasma frequencies missed the measured ones by 13% in the median and were mostly too high, most of all in the magnets Fe and FeSn, at 1.7 and 2.6 times the measured."}, "notes": ["BoltzTraP2 interpolated the bands from 189 irreducible k-points. The sums over the Fermi surface are at 300 K, without spin–orbit coupling. The plasma frequency is Drude's, unscreened. All electrons are taken to have one mean free path λ, which isn't calculated. Correlations that make electrons heavier are left out."], "structure": {"cell": {"a": 4.16, "c": 5.945}, "sites": [["Hf", "1a", 0, 0, 0], ["Ni", "4i", 0, 0.5, 0.2641], ["Al", "1b", 0, 0, 0.5], ["Al", "1c", 0.5, 0.5, 0], ["Al", "1d", 0.5, 0.5, 0.5]], "relaxed_in": "r²SCAN", "starting_structure": "a calculated one from the Alexandria database"}, "values": {"plasma_frequency_eV": 5.06, "rms_fermi_velocity_1e5_m_per_s": 5.2, "resistivity_times_mean_free_path_1e-16_ohm_m2": 10.3, "lowest_plasma_frequency_eV": 5.04, "highest_plasma_frequency_eV": 5.11, "resistivity_times_mean_free_path_along_best_axis_1e-16_ohm_m2": 9.82, "resistivity_times_mean_free_path_along_worst_axis_1e-16_ohm_m2": 10.6}, "ground_state": {"method": "r²SCAN", "program": "dft", "energy_above_hull_meV_per_atom": 61, "magnetic_order": "none"}, "notes_on_the_results": {"notes": ["The plasma frequency is 5.04 eV in the ab plane and 5.11 along c, with a root mean square of 5.06. On their own k-mesh, these sums have 0.47 states per eV and atom at the Fermi level.", "The resistivity times λ is 10.6 × 10⁻¹⁶ Ω m² in the ab plane and 9.82 along c, with a harmonic mean of 10.3."]}, "run_times": {"this_property": ["r²SCAN single point with band energies, 2 runs (8 atoms, 490 k-points): 18 s (bands at 84 k-points) and 22 s (bands at 189 k-points) on 4 vCPUs (Intel Xeon).", "r²SCAN single point with band energies (8 atoms, 490 k-points, bands at 320 k-points): 13 s on 16 vCPUs (Intel Xeon).", "BoltzTraP2, band interpolation and Boltzmann transport, 2 runs (8 atoms, 6 bands): 4 s (84 irreducible k-points) and 5 s (189 irreducible k-points) on 4 vCPUs (AMD EPYC).", "Together these used 6.7 vCPU-minutes."]}}